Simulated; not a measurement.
{"subject": "Diffusion of Ti in place of Ni, with one Ni vacancy, along the coincidence interface of NiAl(110) with Si-terminated 3C-SiC(111)", "series": ["Vacancies, alone or with a guest, diffusing along the coincidence interface of NiAl(110) with Si-terminated 3C-SiC(111), in which the moving element changes", "Diffusion of Ti in place of Ni, with one Ni vacancy, along interfaces of NiAl (CsCl type), in which the liner or cap changes"], "method": "Plane-wave PAW r²SCAN, at a cutoff of 480 eV, with no spin–orbit coupling, zero-point energy, tunnelling or entropy. The periodic cell has 232 sites and one defect, 8.1 Å from its images. Its size is fixed, as are the atoms at its second interface, 12.2 Å away through the NiAl and 10.3 Å on the other side. The perfect crystal's cell has 128 sites, and meshes that are about as dense. A learned potential proposed the defect's forms and the hops between them, some of several atoms at once, from 4.5 Å into the NiAl, where heights are negative, to 1.0 Å beyond the interface. The guest wasn't tried on the sites of the SiC or inside that, where it may lie lower. An optimiser of ours then relaxed on r²SCAN's forces the forms that might be lowest, and the forms and saddles of the lowest routes, aiming at 0.03 eV/Å, on 3 k-points and with a Gaussian smearing of 0.25 eV. Those runs had no spin. It passed by those of the host's hops that the potential, corrected by the case's DFT results, put about 0.3 eV or more under their route's top. For some lesser hop it found only a path that stays under the route's top, and no saddle. Hops in which atoms pass from site to site in a ring round the cell, or that take an antisite about half its width from the rest of the defect, were left out. Each relaxed hop was traced from end to end, in steps that move no atom by more than about 1 Å, so a short one may have no points but its ends and its top. No frequencies were calculated. Each energy is a single point on 22 k-points, with a search for lower electronic states, extrapolated from a smearing of 0.15 eV. There the program solves a few k-points and interpolates to the rest, and the search's trials take a coarser mesh. The other methods are such single points on r²SCAN's deciding structures, on 22 k-points, scaled to their own volume of NiAl: PBEsol (390 eV, lengths × 0.9993) and RPBE (390 eV, lengths × 1.0186). Lengths, charges and moments are r²SCAN's. A route is a chain of hops that carries Ti on without end, at least partly along the named direction, and its migration barrier is its highest point over that defect's lowest form. A guest and its vacancy or extra atom travel together, within about half the cell's width, so routes on which they part are left out. Of the host's atoms only Ni was sent from site to site, so forms and routes with antisites weren't sought, though any that turned up count. They could raise or lower the barrier. Each migration barrier counts from the lowest state in its own cell, so where the interface binds the mover it can have a higher one than the crystal and still carry more.", "known_errors": "In random cases without a gap, a second search, twice as hard and on another potential, changed the easiest direction's value by 0.03 eV on average (2% of the mean value), and by over 0.1 eV in 4 of 32, and the other direction's by 0.02 eV on average (1% of the mean value), and by over 0.1 eV in 3 of 32. In tests, mostly of metals' grain boundaries, a new search in a cell of about twice the area changed the easiest direction's value by 0.15 eV on average (8% of the mean value), and by over 0.1 eV in 7 of 12, and the other direction's by 0.13 eV on average (6% of the mean value), and by over 0.1 eV in 3 of 11. One ordered boundary or interface at 0 K isn't a real one, which is more disordered and has many routes. ", "lab_check": "This sort missed its lab check, of activation energies along wires' interfaces. Differences between liners or caps were off by 0.39 eV, or 128% of their measured size. Real liners and caps are often amorphous, and ours are crystals.", "clean_interface": {"method": "r²SCAN", "surface_cells_of_wire_and_partner": [10, 14], "angle_between_their_shortest_lattice_vectors_deg": 10.9, "wire_strain_percent": 0, "partner_principal_strains_percent": [1.4, -0.6], "wire_thickness_A": 12.2, "partner_thickness_A": 10.4, "wire_atoms_in_a_full_layer": 20, "wire_atoms_added_at_the_interface": 0, "wires_outer_layers": [{"atoms": 20, "spacing_from_the_partners_first_layer_A": 2.3}], "pairs_across_the_interface": {"Al-C": {"shortest_A": 3.08}, "Al-Si": {"shortest_A": 2.46, "within_2.78_A": {"pairs_per_nm2": 5.2, "mean_A": 2.58}}, "Ni-C": {"shortest_A": 2.21, "within_2.4_A": {"pairs_per_nm2": 0.9, "mean_A": 2.21}}, "Ni-Si": {"shortest_A": 2.33, "within_2.82_A": {"pairs_per_nm2": 11.2, "mean_A": 2.45}}}, "work_of_separation_J_m2": 3.04, "work_of_adhesion_against_a_perfect_face_J_m2": 3.04, "work_of_parting_one_layer_within_the_wire_J_m2": 3.46, "found_by": "learned potentials' searches over translations and the number of the wire's formula units, with the lowest forms relaxed in r²SCAN. The orientation and termination were chosen, and the interface was kept sharp."}, "doubts": ["Some of these results are doubtful; see the notes after them."], "in_the_perfect_crystal": [{"defect": "Ti in place of Ni, with one Ni vacancy", "searched": {"PET-MAD": {"starts": 20, "forms": 4, "paths": 14}, "r²SCAN": {"forms": 2, "paths": 2}}, "forms": [{"form": "A", "Ti": {"neighbours_A": {"Al": [2.6, 2.6, 2.61, 2.61, 2.61, 2.61, 2.62, 2.62], "Ni": [2.79, 2.79, 2.8, 2.81, 2.84, 2.85]}, "next_atom_beyond_those_A": 4.03, "Voronoi_volume_A3": 13.0, "from_the_nearest_Ni_site_A": 0.03, "Bader_charge_e": 0.93, "moment_muB": 0.74}, "emptiest_Ni_site_before_it_was_emptied": {"neighbours_A": {"Al": [2.48, 2.48, 2.48, 2.48, 2.48, 2.48, 2.48, 2.48], "Ni": [2.86, 2.86, 2.86, 2.86, 2.86, 2.86]}, "next_atom_beyond_those_A": 4.05, "Voronoi_volume_A3": 11.7}, "nearest_atom_to_that_site_now_A": 2.34, "Ti_to_that_A": 4.02, "over_the_lowest_form_eV": {"r²SCAN": 0.0}}, {"form": "B", "Ti": {"neighbours_A": {"Al": [2.58, 2.58, 2.58, 2.58, 2.62, 2.63, 2.63, 2.63], "Ni": [2.72, 2.78, 2.78, 2.79, 2.79]}, "next_atom_beyond_those_A": 4.0, "Voronoi_volume_A3": 13.0, "from_the_nearest_Ni_site_A": 0.12, "Bader_charge_e": 0.84, "moment_muB": 0.58}, "emptiest_Ni_site_before_it_was_emptied": {"neighbours_A": {"Al": [2.48, 2.48, 2.48, 2.48, 2.48, 2.48, 2.48, 2.48], "Ni": [2.86, 2.86, 2.86, 2.86, 2.86, 2.86]}, "next_atom_beyond_those_A": 4.05, "Voronoi_volume_A3": 11.7}, "nearest_atom_to_that_site_now_A": 2.42, "Ti_to_that_A": 2.99, "over_the_lowest_form_eV": {"r²SCAN": 0.55}}], "main_hops": [{"hop": 1, "between_forms": ["B", "B"], "atoms_that_move_A": [["Ti", 3.11]], "Ti_at_the_top": {"neighbours_A": {"Al": [2.44, 2.44, 2.44, 2.44]}, "next_atom_beyond_those_A": 3.17, "Voronoi_volume_A3": 16.7}, "top_over_its_two_ends_eV": {"r²SCAN": [1.26, 1.26]}, "top_over_the_lowest_form_eV": {"r²SCAN": 1.81}}, {"hop": 2, "between_forms": ["A", "B"], "atoms_that_move_A": [["Ni", 2.97]], "Ni_at_the_top": {"neighbours_A": {"Al": [2.18, 2.21, 2.33, 2.37]}, "next_atom_beyond_those_A": 2.84, "Voronoi_volume_A3": 15.3, "moment_muB": 0.06}, "top_over_its_two_ends_eV": {"r²SCAN": [2.87, 2.32]}, "top_over_the_lowest_form_eV": {"r²SCAN": 2.87}}], "lowest_route_in_any_direction": {"hops_in_a_repeat": 5, "repeat_A": 2.86, "highest_hop": 2, "migration_barrier_eV": {"r²SCAN": 2.87, "PBEsol": 2.73, "RPBE": 2.47}}}], "at_the_interface": [{"defect": "Ti in place of Ni, with one Ni vacancy", "searched": {"PET-MAD": {"starts": 278, "forms": 317, "paths": 804}, "r²SCAN": {"forms": 85, "paths": 46, "further_tops_looked_at": 24}}, "forms": [{"form": "A", "Ti": {"height_A": -0.72, "neighbours_A": {"C": [2.37], "Al": [2.61, 2.65, 2.67, 2.77, 2.82, 2.86], "Si": [2.62, 2.64, 2.67], "Ni": [2.68, 2.92, 3.16, 3.18]}, "next_atom_beyond_those_A": 3.89, "Voronoi_volume_A3": 13.9, "from_the_nearest_Ni_site_A": 0.31, "Bader_charge_e": 1.11}, "emptiest_Ni_site_before_it_was_emptied": {"height_A": -1.2, "neighbours_A": {"Al": [2.34, 2.43, 2.47, 2.49, 2.52, 2.52], "Si": [2.41], "Ni": [2.81, 2.84, 2.84, 2.92]}, "next_atom_beyond_those_A": 3.35, "Voronoi_volume_A3": 12.7}, "nearest_atom_to_that_site_now_A": 2.02, "Ti_to_that_A": 4.0, "over_the_lowest_form_eV": {"r²SCAN": 0.0}}, {"form": "B", "Ti": {"height_A": -0.71, "neighbours_A": {"C": [2.38], "Si": [2.62, 2.63, 2.65], "Al": [2.62, 2.64, 2.71, 2.73, 2.82, 2.85], "Ni": [2.71, 2.95, 3.15, 3.18]}, "next_atom_beyond_those_A": 3.97, "Voronoi_volume_A3": 14.0, "from_the_nearest_Ni_site_A": 0.29, "Bader_charge_e": 1.07, "moment_muB": 0.33}, "emptiest_Ni_site_before_it_was_emptied": {"height_A": -0.95, "neighbours_A": {"Al": [2.43, 2.46, 2.47, 2.6, 2.61, 2.66], "Si": [2.59, 2.6], "Ni": [2.81, 2.81]}, "next_atom_beyond_those_A": 3.06, "Voronoi_volume_A3": 13.1}, "nearest_atom_to_that_site_now_A": 2.19, "Ti_to_that_A": 4.86, "over_the_lowest_form_eV": {"r²SCAN": 0.03}}, {"form": "C", "Ti": {"height_A": -0.67, "neighbours_A": {"C": [2.35], "Si": [2.53, 2.62, 2.7], "Al": [2.57, 2.61, 2.65, 2.7, 2.86, 2.86], "Ni": [2.7, 2.92]}, "next_atom_beyond_those_A": 3.22, "Voronoi_volume_A3": 13.8, "from_the_nearest_Ni_site_A": 0.72, "Bader_charge_e": 0.95}, "emptiest_Ni_site_before_it_was_emptied": {"height_A": -3.26, "neighbours_A": {"Al": [2.44, 2.44, 2.46, 2.47, 2.47, 2.47, 2.48, 2.51], "Ni": [2.78, 2.83, 2.86, 2.88, 2.9, 3.06]}, "next_atom_beyond_those_A": 3.94, "Voronoi_volume_A3": 11.6}, "nearest_atom_to_that_site_now_A": 2.08, "Ti_to_that_A": 3.05, "over_the_lowest_form_eV": {"r²SCAN": 1.1}}, {"form": "D", "Ti": {"height_A": -0.71, "neighbours_A": {"C": [2.37], "Si": [2.52, 2.65, 2.73], "Al": [2.55, 2.63, 2.74, 2.84, 2.84, 2.85], "Ni": [2.74, 3.03, 3.05]}, "next_atom_beyond_those_A": 3.26, "Voronoi_volume_A3": 14.1, "from_the_nearest_Ni_site_A": 0.68, "Bader_charge_e": 1.01}, "emptiest_Ni_site_before_it_was_emptied": {"height_A": -1.2, "neighbours_A": {"Al": [2.34, 2.43, 2.47, 2.49, 2.52, 2.52], "Si": [2.41], "Ni": [2.81, 2.84, 2.84, 2.92]}, "next_atom_beyond_those_A": 3.35, "Voronoi_volume_A3": 12.7}, "nearest_atom_to_that_site_now_A": 2.16, "Ti_to_that_A": 4.75, "over_the_lowest_form_eV": {"r²SCAN": 1.41}}, {"form": "E", "Ti": {"height_A": -0.59, "neighbours_A": {"Si": [2.4, 2.6, 3.04], "Al": [2.51, 2.61, 2.73, 2.77, 2.83, 3.05], "C": [2.61], "Ni": [2.73, 3.02]}, "next_atom_beyond_those_A": 3.21, "Voronoi_volume_A3": 14.4, "from_the_nearest_Ni_site_A": 0.67}, "emptiest_Ni_site_before_it_was_emptied": {"height_A": -3.19, "neighbours_A": {"Al": [2.42, 2.46, 2.47, 2.48, 2.49, 2.49, 2.5, 2.5], "Ni": [2.81, 2.85, 2.86, 2.88, 2.91, 3.02]}, "next_atom_beyond_those_A": 4.0, "Voronoi_volume_A3": 11.8}, "nearest_atom_to_that_site_now_A": 2.28, "Ti_to_that_A": 3.21, "over_the_lowest_form_eV": {"r²SCAN": 1.82}}, {"form": "F", "Ti": {"height_A": -3.33, "neighbours_A": {"Al": [2.57, 2.58, 2.58, 2.6, 2.61, 2.62, 2.63, 2.64], "Ni": [2.69, 2.72, 2.81, 2.82, 2.83]}, "next_atom_beyond_those_A": 3.92, "Voronoi_volume_A3": 12.9, "from_the_nearest_Ni_site_A": 0.18, "Bader_charge_e": 0.87, "moment_muB": 0.51}, "emptiest_Ni_site_before_it_was_emptied": {"height_A": -1.09, "neighbours_A": {"Al": [2.38, 2.41, 2.51, 2.53, 2.57, 2.59], "Si": [2.4], "Ni": [2.81, 2.88, 2.94]}, "next_atom_beyond_those_A": 3.02, "Voronoi_volume_A3": 13.1}, "nearest_atom_to_that_site_now_A": 2.19, "Ti_to_that_A": 3.2, "over_the_lowest_form_eV": {"r²SCAN": 2.99}}], "main_hops": [{"hop": 1, "between_forms": ["F", "E"], "atoms_that_move_A": [["Ti", 3.39]], "Ti_at_the_top": {"height_A": -1.96, "neighbours_A": {"Al": [2.49, 2.52, 2.53, 2.55]}, "next_atom_beyond_those_A": 2.99, "Voronoi_volume_A3": 18.1, "Bader_charge_e": 0.74, "moment_muB": 1.06}, "top_over_its_two_ends_eV": {"r²SCAN": [1.21, 2.38]}, "top_over_the_lowest_form_eV": {"r²SCAN": 4.2}}, {"hop": 2, "between_forms": ["one that isn't listed", "one that isn't listed"], "atoms_that_move_A": [["Ni", 3.44]], "Ni_at_the_top": {"height_A": -0.15, "neighbours_A": {"C": [2.06], "Si": [2.14, 2.2], "Al": [2.14, 2.22]}, "next_atom_beyond_those_A": 2.87, "Voronoi_volume_A3": 14.4, "Bader_charge_e": -1.32}, "top_over_the_lowest_form_eV": {"r²SCAN": 4.41}}, {"hop": 3, "between_forms": ["D", "C"], "atoms_that_move_A": [["Ni", 3.96]], "Ni_at_the_top": {"height_A": -0.72, "neighbours_A": {"Al": [2.16, 2.38], "Si": [2.17], "Ni": [2.18]}, "next_atom_beyond_those_A": 2.65, "Voronoi_volume_A3": 13.4, "moment_muB": 0.08}, "top_over_its_two_ends_eV": {"r²SCAN": [3.04, 3.36]}, "top_over_the_lowest_form_eV": {"r²SCAN": 4.45}}], "lowest_route_along_[001]": {"hops_in_a_repeat": 37, "repeat_A": {"[001]": 14.32, "[1-10]": 8.1}, "highest_hop": 3, "migration_barrier_eV": {"r²SCAN": 4.45, "PBEsol": 4.27, "RPBE": 3.98}}, "lowest_route_along_[1-10]": {"hops_in_a_repeat": 37, "repeat_A": {"[001]": 14.32, "[1-10]": 8.1}, "highest_hop": 3, "migration_barrier_eV": {"r²SCAN": 4.45, "PBEsol": 4.27, "RPBE": 3.98}}}], "result": {"in the perfect crystal": {"migration_barrier_eV": {"r²SCAN": 2.87, "PBEsol": 2.73, "RPBE": 2.47}}, "along [001]": {"migration_barrier_eV": {"r²SCAN": 4.45, "PBEsol": 4.27, "RPBE": 3.98}}, "along [1-10]": {"migration_barrier_eV": {"r²SCAN": 4.45, "PBEsol": 4.27, "RPBE": 3.98}}, "segregation_energy_eV_negative_if_bound": {"r²SCAN": -2.49, "PBEsol": -2.35, "RPBE": -2.18}, "easiest_top_over_the_lowest_state_in_the_perfect_crystal_eV": {"r²SCAN": 1.96, "PBEsol": 1.92, "RPBE": 1.81}, "easiest_direction_less_the_perfect_crystal_eV": {"r²SCAN": 1.58, "PBEsol": 1.54, "RPBE": 1.51}, "agreement": "The methods agree on the sign. In r²SCAN, PBEsol and RPBE the migration barrier is higher along the interface. They span 0.07 eV, or 4% of the largest.", "with_the_segregation_energy_counted": {"about": "That difference plus the segregation energy is the change in the activation energy of the flux that this defect carries, while it's dilute and in equilibrium with the perfect crystal. A strongly bound one soon fills its sites, and then gains less. Another defect may carry more.", "easiest_direction_less_the_perfect_crystal_eV": {"r²SCAN": -0.91, "PBEsol": -0.81, "RPBE": -0.66}, "agreement": "The methods agree on the sign. In r²SCAN, PBEsol and RPBE that flux has a lower activation energy along the interface. They span 0.25 eV, or 27% of the largest."}, "log10_rates": {"about": "The common logarithm of (kT/h) exp(−E/kT), per second, with that migration barrier as E. The prefactor is assumed, and entropies and correlation are left out, so it may be off by a few powers of ten. It's for a defect that is already there.", "at_100_C": {"easiest direction": {"r²SCAN": -47.2, "PBEsol": -44.8, "RPBE": -40.9, "spread": 6.3}, "perfect crystal": {"r²SCAN": -25.9, "PBEsol": -24.0, "RPBE": -20.5, "spread": 5.4}}, "at_400_C": {"easiest direction": {"r²SCAN": -20.2, "PBEsol": -18.8, "RPBE": -16.7, "spread": 3.5}, "perfect crystal": {"r²SCAN": -8.3, "PBEsol": -7.3, "RPBE": -5.3, "spread": 3.0}}}}, "structures": {"of": "Ti in place of Ni, with one Ni vacancy, at the interface, relaxed in r²SCAN", "cell_A": [[0.0, 8.0993, 0.0], [-14.3177, 0.0, 0.0], [-0.8607, 0.5559, 22.5271]], "interface_at_z_A": 11.26, "symbols": "Al Al Al Al Al Al Al Al Al Al Si Si Si Si Si Si Si Si Si Si Si Si Si Si C C C C C C C C C C C C C C Ni Ni Ni Ni Ni Ni Ni Ni Ni Ni Al Al Al Al Al Al Al Al Al Al Al Al Al Al Al Al Al Al Al Al Al Al Al Al Al Al Al Al Al Al Al Al Al Al Al Al Al Al Al Al Al Al Al Al Al Al Al Al Al Al Si Si Si Si Si Si Si Si Si Si Si Si Si Si C C C C C C C C C C C C C C Si Si Si Si Si Si Si Si Si Si Si Si Si Si C C C C C C C C C C C C C C Si Si Si Si Si Si Si Si Si Si Si Si Si Si C C C C C C C C C C C C C C Ni Ni Ni Ni Ni Ni Ni Ni Ni Ni Ni Ni Ni Ni Ni Ni Ni Ni Ni Ni Ni Ni Ni Ni Ni Ni Ni Ni Ni Ni Ni Ni Ni Ni Ni Ni Ni Ni Ni Ni Ni Ni Ni Ni Ni Ni Ni Ni Ti", "lowest_form_A": [[3.6, -5.19, 22.38], [4.56, -1.76, 0.01], [6.37, -5.08, 22.5], [7.32, -1.6, 0.0], [9.15, -5.04, 22.47], [9.3, -0.97, 22.52], [12.08, -5.1, 22.45], [12.23, -1.12, 22.46], [0.71, -5.25, 22.44], [0.87, -1.23, 22.45], [12.34, -2.33, 19.96], [1.07, -2.9, 19.98], [4.13, -3.46, 20.0], [7.25, -4.01, 20.0], [10.3, -4.6, 19.94], [13.34, -5.19, 19.94], [2.07, -5.78, 19.99], [5.16, -6.37, 20.08], [8.26, -6.94, 20.05], [11.32, -7.52, 19.98], [0.05, 0.02, 19.97], [3.09, -0.55, 20.0], [6.19, -1.16, 19.96], [9.28, -1.75, 19.97], [-0.62, -3.47, 20.56], [2.45, -4.05, 20.63], [5.53, -4.59, 20.65], [8.61, -5.18, 20.53], [11.64, -5.78, 20.58], [0.36, -6.33, 20.63], [3.43, -6.91, 20.68], [6.54, -7.54, 20.73], [9.64, 0.0, 20.66], [12.68, -0.56, 20.57], [1.4, -1.14, 20.51], [4.49, -1.73, 20.64], [7.57, -2.28, 20.61], [10.65, -2.88, 20.56], [3.3, -7.8, 0.06], [3.07, -3.89, 0.06], [5.9, -7.74, 0.18], [5.03, -3.13, 22.41], [8.5, -7.68, 0.1], [8.68, -3.48, 0.05], [10.6, -7.08, 22.41], [11.54, -3.57, 0.05], [-0.55, -7.27, 22.4], [0.19, -3.8, 0.05], [4.47, -3.71, 1.99], [4.46, -7.75, 2.09], [7.27, -3.65, 2.0], [7.28, -7.69, 2.11], [10.14, -3.64, 2.0], [10.13, -7.68, 1.94], [13.02, -3.67, 1.96], [13.03, -7.72, 1.84], [1.6, -3.72, 1.98], [1.61, -7.77, 1.91], [4.41, -1.66, 4.04], [4.44, -5.69, 4.03], [7.29, -1.64, 4.06], [7.3, -5.68, 4.05], [10.19, -1.63, 4.02], [10.14, -5.69, 4.0], [13.03, -1.64, 3.97], [12.99, -5.7, 3.96], [1.57, -1.65, 3.98], [1.55, -5.7, 3.98], [4.39, -7.7, 6.04], [4.41, -3.66, 6.04], [7.31, -7.71, 6.05], [7.28, -3.68, 6.04], [10.19, -7.71, 6.01], [10.15, -3.67, 6.04], [13.01, -7.71, 5.96], [13.0, -3.65, 6.02], [1.52, -7.7, 5.98], [1.54, -3.64, 6.03], [4.39, -5.66, 8.07], [4.38, -1.62, 8.09], [7.3, -5.7, 8.12], [7.26, -1.65, 8.04], [10.13, -5.71, 8.14], [10.2, -1.66, 8.07], [12.99, -5.68, 8.03], [13.03, -1.6, 8.06], [1.49, -5.64, 8.03], [1.54, -1.6, 8.1], [4.39, -3.62, 10.05], [4.4, -7.67, 10.04], [7.23, -3.66, 10.04], [7.26, -7.74, 10.05], [10.08, -3.61, 10.05], [10.11, -7.85, 10.06], [12.96, -3.34, 10.13], [13.12, -7.8, 10.01], [1.54, -3.6, 10.04], [1.56, -7.62, 10.01], [3.13, -0.67, 12.42], [6.17, -1.21, 12.38], [9.2, -1.75, 12.32], [12.34, -2.41, 12.43], [1.06, -2.88, 12.46], [4.14, -3.48, 12.5], [7.18, -4.08, 12.49], [10.21, -4.62, 12.45], [13.47, -5.24, 12.35], [2.15, -5.82, 12.33], [5.2, -6.37, 12.38], [8.25, -6.94, 12.43], [11.3, -7.6, 12.42], [0.08, -0.12, 12.41], [4.5, -1.76, 13.12], [7.54, -2.33, 13.08], [10.6, -2.89, 13.04], [13.72, -3.52, 13.1], [2.43, -4.08, 13.07], [5.5, -4.65, 13.11], [8.56, -5.22, 13.12], [11.66, -5.8, 12.91], [0.45, -6.44, 13.01], [3.5, -6.99, 13.02], [6.55, -7.55, 13.04], [9.59, -0.02, 13.05], [12.67, -0.64, 13.04], [1.44, -1.19, 13.14], [1.43, -1.18, 15.0], [4.49, -1.75, 14.99], [7.55, -2.32, 14.96], [10.61, -2.9, 14.93], [13.7, -3.5, 14.96], [2.44, -4.08, 14.96], [5.5, -4.65, 14.99], [8.56, -5.22, 14.99], [11.65, -5.8, 14.89], [0.42, -6.4, 14.92], [3.48, -6.97, 14.94], [6.54, -7.54, 14.95], [9.59, -0.02, 14.94], [12.66, -0.62, 14.94], [2.79, -2.34, 15.61], [5.86, -2.9, 15.6], [8.92, -3.47, 15.58], [11.98, -4.06, 15.53], [0.74, -4.66, 15.57], [3.8, -5.23, 15.6], [6.87, -5.81, 15.61], [9.95, -6.38, 15.55], [13.01, -6.95, 15.51], [1.78, -7.53, 15.58], [4.84, -0.0, 15.59], [7.9, -0.58, 15.58], [10.96, -1.17, 15.56], [-0.28, -1.75, 15.58], [-0.28, -1.74, 17.47], [2.79, -2.33, 17.49], [5.86, -2.9, 17.48], [8.92, -3.47, 17.47], [11.98, -4.05, 17.43], [0.74, -4.64, 17.46], [3.81, -5.22, 17.5], [6.88, -5.8, 17.51], [9.94, -6.37, 17.46], [13.0, -6.94, 17.43], [1.76, -7.52, 17.47], [4.83, 0.01, 17.48], [7.9, -0.58, 17.47], [10.97, -1.16, 17.46], [1.08, -2.9, 18.08], [4.16, -3.48, 18.11], [7.22, -4.04, 18.1], [10.29, -4.62, 18.05], [13.34, -5.21, 18.05], [2.1, -5.79, 18.11], [5.17, -6.37, 18.16], [8.24, -6.95, 18.12], [11.31, -7.52, 18.08], [0.05, 0.02, 18.07], [3.14, -0.57, 18.11], [6.2, -1.15, 18.09], [9.27, -1.72, 18.08], [12.33, -2.31, 18.06], [3.03, -5.77, 1.97], [3.06, -1.7, 1.93], [5.84, -5.71, 1.97], [5.89, -1.64, 2.03], [8.67, -5.64, 1.94], [8.72, -1.59, 2.03], [11.53, -5.68, 1.88], [11.61, -1.63, 1.94], [0.12, -5.73, 1.93], [0.2, -1.68, 1.87], [2.99, -3.69, 4.0], [2.98, -7.7, 4.0], [5.86, -3.66, 4.01], [5.86, -7.72, 4.1], [8.73, -3.64, 4.01], [8.75, -7.73, 4.03], [11.59, -3.67, 4.0], [11.6, -7.72, 3.9], [0.12, -3.68, 3.99], [0.12, -7.7, 3.89], [2.96, -1.62, 6.06], [2.96, -5.68, 6.03], [5.83, -1.62, 6.07], [5.86, -5.71, 6.08], [8.74, -1.65, 6.04], [8.74, -5.7, 6.11], [11.6, -1.64, 6.07], [11.58, -5.67, 6.05], [0.12, -1.65, 6.02], [0.1, -5.67, 6.0], [2.94, -7.64, 8.01], [2.94, -3.65, 8.07], [5.85, -7.7, 8.01], [5.83, -3.67, 8.08], [8.74, -7.8, 8.02], [8.71, -3.64, 8.06], [11.61, -7.69, 8.06], [11.59, -3.69, 8.1], [0.13, -7.67, 7.97], [0.06, -3.62, 8.07], [2.82, -5.64, 10.04], [3.02, -1.48, 10.17], [5.77, -5.76, 10.1], [5.87, -1.56, 10.07], [8.71, -5.85, 10.28], [8.72, -1.66, 10.01], [-0.07, -5.51, 10.08], [0.31, -1.53, 10.32], [11.61, -5.73, 10.54]], "top_of_the_easiest_route_A": [[3.6, -5.19, 22.38], [4.56, -1.76, 0.01], [6.37, -5.08, 22.5], [7.32, -1.6, 0.0], [9.15, -5.04, 22.47], [9.3, -0.97, 22.52], [12.08, -5.1, 22.45], [12.23, -1.12, 22.46], [0.71, -5.25, 22.44], [0.87, -1.23, 22.45], [12.34, -2.33, 19.96], [1.07, -2.9, 19.98], [4.13, -3.46, 20.0], [7.25, -4.01, 20.0], [10.3, -4.6, 19.94], [13.34, -5.19, 19.94], [2.07, -5.78, 19.99], [5.16, -6.37, 20.08], [8.26, -6.94, 20.05], [11.32, -7.52, 19.98], [0.05, 0.02, 19.97], [3.09, -0.55, 20.0], [6.19, -1.16, 19.96], [9.28, -1.75, 19.97], [-0.62, -3.47, 20.56], [2.45, -4.05, 20.63], [5.53, -4.59, 20.65], [8.61, -5.18, 20.53], [11.64, -5.78, 20.58], [0.36, -6.33, 20.63], [3.43, -6.91, 20.68], [6.54, -7.54, 20.73], [9.64, 0.0, 20.66], [12.68, -0.56, 20.57], [1.4, -1.14, 20.51], [4.49, -1.73, 20.64], [7.57, -2.28, 20.61], [10.65, -2.88, 20.56], [3.3, -7.8, 0.06], [3.07, -3.89, 0.06], [5.9, -7.74, 0.18], [5.03, -3.13, 22.41], [8.5, -7.68, 0.1], [8.68, -3.48, 0.05], [10.6, -7.08, 22.41], [11.54, -3.57, 0.05], [-0.55, -7.27, 22.4], [0.19, -3.8, 0.05], [4.49, -3.76, 1.98], [4.48, -7.81, 2.09], [7.29, -3.71, 1.99], [7.3, -7.76, 2.1], [10.16, -3.68, 1.99], [10.16, -7.72, 1.94], [13.03, -3.72, 1.97], [13.04, -7.76, 1.84], [1.62, -3.78, 1.98], [1.63, -7.82, 1.9], [4.46, -1.78, 4.01], [4.46, -5.82, 4.03], [7.33, -1.77, 4.05], [7.34, -5.8, 4.03], [10.22, -1.75, 4.0], [10.19, -5.8, 3.99], [13.08, -1.75, 3.96], [13.02, -5.81, 3.96], [1.6, -1.77, 3.96], [1.59, -5.83, 3.96], [4.44, -7.9, 6.0], [4.46, -3.85, 6.02], [7.36, -7.9, 6.02], [7.35, -3.85, 6.02], [10.2, -7.88, 5.93], [10.2, -3.85, 6.02], [13.11, -7.89, 5.98], [13.07, -3.84, 6.02], [1.54, -7.92, 6.03], [1.61, -3.85, 6.01], [4.45, -5.93, 8.01], [4.47, -1.91, 8.08], [7.36, -5.93, 8.08], [7.33, -1.88, 8.04], [10.26, -5.92, 8.18], [10.24, -1.87, 8.09], [13.1, -5.89, 8.0], [13.15, -1.76, 8.14], [1.56, -6.02, 8.05], [1.66, -1.88, 7.98], [4.64, -3.98, 10.0], [4.52, -8.07, 10.01], [7.34, -3.93, 10.02], [7.3, -7.98, 10.01], [10.16, -3.81, 10.0], [9.99, -8.01, 10.1], [12.9, -3.7, 10.1], [12.41, -7.43, 9.88], [2.09, -4.18, 10.23], [1.72, -8.29, 10.02], [3.1, -0.64, 12.43], [6.15, -1.18, 12.39], [9.17, -1.72, 12.33], [12.31, -2.29, 12.4], [1.0, -2.84, 12.36], [4.07, -3.4, 12.46], [7.14, -4.01, 12.48], [10.17, -4.57, 12.54], [13.25, -5.1, 12.5], [2.15, -5.78, 12.38], [5.16, -6.33, 12.33], [8.21, -6.88, 12.4], [11.24, -7.51, 12.48], [0.01, -0.0, 12.48], [4.47, -1.71, 13.14], [7.52, -2.28, 13.1], [10.58, -2.82, 13.04], [13.65, -3.41, 13.13], [2.39, -4.02, 13.06], [5.44, -4.6, 13.06], [8.5, -5.17, 13.12], [11.57, -5.75, 13.1], [0.36, -6.31, 12.95], [3.47, -6.95, 13.03], [6.51, -7.51, 13.02], [9.54, 0.02, 13.06], [12.6, -0.55, 13.09], [1.39, -1.13, 13.11], [1.4, -1.14, 14.98], [4.47, -1.72, 15.0], [7.52, -2.29, 14.97], [10.58, -2.85, 14.95], [13.66, -3.44, 14.98], [2.41, -4.03, 14.96], [5.46, -4.61, 14.96], [8.53, -5.19, 15.0], [11.59, -5.76, 14.99], [0.37, -6.33, 14.92], [3.45, -6.93, 14.94], [6.5, -7.51, 14.94], [9.56, 0.02, 14.95], [12.62, -0.56, 14.98], [2.76, -2.29, 15.6], [5.83, -2.88, 15.6], [8.89, -3.44, 15.58], [11.95, -4.01, 15.57], [0.71, -4.61, 15.57], [3.77, -5.19, 15.59], [6.83, -5.77, 15.6], [9.9, -6.35, 15.59], [12.98, -6.91, 15.55], [1.74, -7.48, 15.55], [4.81, 0.03, 15.6], [7.86, -0.55, 15.58], [10.93, -1.12, 15.58], [-0.31, -1.7, 15.59], [-0.3, -1.71, 17.48], [2.76, -2.3, 17.48], [5.84, -2.89, 17.48], [8.9, -3.45, 17.47], [11.96, -4.02, 17.45], [0.72, -4.61, 17.46], [3.79, -5.2, 17.49], [6.85, -5.78, 17.51], [9.91, -6.35, 17.48], [12.99, -6.92, 17.45], [1.74, -7.5, 17.46], [4.81, 0.03, 17.49], [7.88, -0.56, 17.47], [10.95, -1.14, 17.47], [1.07, -2.88, 18.08], [4.14, -3.46, 18.11], [7.21, -4.03, 18.1], [10.28, -4.61, 18.06], [13.33, -5.18, 18.06], [2.08, -5.76, 18.1], [5.15, -6.35, 18.16], [8.22, -6.93, 18.13], [11.29, -7.5, 18.08], [0.04, 0.04, 18.07], [3.12, -0.55, 18.1], [6.18, -1.13, 18.09], [9.25, -1.7, 18.09], [12.32, -2.29, 18.07], [3.06, -5.82, 1.96], [3.08, -1.75, 1.92], [5.86, -5.77, 1.98], [5.91, -1.7, 2.02], [8.69, -5.7, 1.94], [8.74, -1.64, 2.02], [11.55, -5.71, 1.88], [11.63, -1.67, 1.94], [0.14, -5.77, 1.93], [0.21, -1.72, 1.86], [3.03, -3.82, 3.99], [2.99, -7.84, 4.0], [5.9, -3.8, 3.99], [5.9, -7.84, 4.08], [8.77, -3.76, 3.99], [8.77, -7.85, 4.0], [11.63, -3.77, 4.01], [11.65, -7.85, 3.92], [0.16, -3.8, 4.0], [0.16, -7.82, 3.9], [3.02, -1.81, 6.01], [2.98, -5.89, 6.03], [5.88, -1.81, 6.04], [5.92, -5.89, 6.04], [8.8, -1.82, 6.04], [8.8, -5.89, 6.08], [11.68, -1.81, 6.06], [11.64, -5.87, 6.07], [0.16, -1.86, 6.0], [0.18, -5.84, 5.97], [3.08, -7.95, 7.99], [3.02, -3.93, 8.02], [5.9, -7.93, 7.98], [5.93, -3.93, 8.02], [8.81, -7.97, 7.98], [8.79, -3.9, 8.05], [11.55, -7.98, 7.85], [11.65, -3.82, 7.99], [-0.51, -8.94, 10.54], [0.19, -3.96, 8.06], [3.03, -6.18, 10.04], [3.29, -2.02, 10.34], [5.78, -6.06, 10.04], [5.98, -1.85, 10.12], [8.68, -6.02, 10.18], [8.73, -1.87, 10.03], [11.43, -5.59, 10.96], [0.68, -2.59, 10.04], [0.22, -6.09, 10.53]]}, "notes_on_the_results": {"doubts": ["For Ti in place of Ni, with one Ni vacancy, at the interface: in this narrow cell it can travel through its periodic image, by a closed row of displaced atoms or by leaving a part of itself behind, which is no lone defect's route. Such forms, and the hops whose proposed paths do so, were set aside. ", "For Ti in place of Ni, with one Ni vacancy, at the interface: its route along [001] passes a form with an atom on another element's site, and such routes weren't sought systematically.", "For Ti in place of Ni, with one Ni vacancy, at the interface: its route along [1-10] passes a form with an atom on another element's site, and such routes weren't sought systematically."]}, "run_times": ["search for forms and paths on the learned potential PET-MAD, 2 runs (231 atoms): 3,754 to 9,219 s each on 16 vCPUs (AMD EPYC, Intel Xeon).", "r²SCAN relaxations of forms, paths and saddles in the DFT code, 31 runs (231 atoms): 17 to 290 s each on one H100.", "force constants on the learned potential PET-MAD, from which DFT's optimiser starts, 27 runs (231 atoms): 79 to 1,118 s each on 8 vCPUs (AMD EPYC, Intel Xeon).", "search for forms and paths on the learned potential PET-MAD, 19 runs (127 to 231 atoms): 3 to 3,095 s each on 8 vCPUs (AMD EPYC, Intel Xeon).", "r²SCAN single point, with a search for lower electronic states, in the DFT code, 13 runs (127 to 231 atoms): 38 to 92 s each on one H100.", "PBEsol stresses of the perfect crystal, for its lattice, in the DFT code (2 atoms): 5 s on 16 vCPUs (AMD EPYC).", "PBEsol single point, with a search for lower electronic states, in the DFT code, 6 runs (127 to 231 atoms): 21 to 30 s each on one H100.", "RPBE stresses of the perfect crystal, for its lattice, in the DFT code (2 atoms): 7 s on 16 vCPUs (AMD EPYC).", "RPBE single point, with a search for lower electronic states, in the DFT code, 6 runs (127 to 231 atoms): 23 to 36 s each on one H100.", "r²SCAN single point, with a search for lower electronic states, in the DFT code, 2 runs (128 to 232 atoms): 32 to 51 s each on one H200.", "PBEsol single point, with a search for lower electronic states, in the DFT code, 2 runs (128 to 232 atoms): 17 to 26 s each on one H200.", "RPBE single point, with a search for lower electronic states, in the DFT code, 2 runs (128 to 232 atoms): 20 to 22 s each on one H200.", "r²SCAN relaxations of forms, paths and saddles in the DFT code, 4 runs (127 atoms): 336 to 1,041 s each on 8 vCPUs (AMD EPYC 9755)."]}